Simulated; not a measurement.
{"material": "amorphous SiO₂/largely crystalline HfO₂ with an oxide layer of Tl", "family": "dipole layers between amorphous silica and largely crystalline hafnia", "design": {"dopant": "Tl", "codopant": null, "share": 50}, "added_cations_1e14_per_cm2": {"Tl": 7.26}, "method": "Learned potentials made this structure. NEP89 quenched the two films, and PET-MAD relaxed them, and then, with every mass set to 25 u, melted the middle of the stack at 5000 K, held it at 3200 K for 4.5 ps, cooled it to 1400 K in 9 ps and then to 100 K, and relaxed it. r²SCAN at 500 eV (PAW, Γ point, dipole correction) then relaxed it for up to 12 steps, towards 0.12 eV/Å. Atoms tagged 0 stayed where the potentials put them, and those tagged 2 moved as one body. The undoped stacks' and crystalline oxides' values were calculated beforehand in the DFT code, with the same PAW files. A threshold shift is the vacuum step of a blank, which is the same stack with a layer of HfO₂, less this stack's.", "check_against_measurements": "This method missed its check: for six elements, differences between mean shifts were 0.32 V off, where 0.25 was allowed and predicting no change gives 0.44. That supports a large change's direction, and not its size. The other quantities are unchecked. No measured shift was compared for Tl.", "limits": "There is no silicon channel, gate metal or fixed charge, and the layer was put at the interface by hand. The potentials have no explicit long-range electrostatics. PET-MAD's energies favour large dipoles more than r²SCAN's do, so it probably exaggerates differences between layers. The slab's free faces can set its gap. The melt's height is fixed by an assumed volume for each oxide, which the added thickness mostly repeats.", "note": "This is one small glass. Its step scatters from glass to glass by 0.6 to 1.2 V, depending on the layer, so only the mean of many is a prediction. A state's shares are as the DFT code divides it among the atoms, and another division would give other shares.", "zero_of_the_shifts": "The blank only adds HfO₂ to HfO₂, which should shift nothing, yet its vacuum step lies 0.26 ± 0.05 V from that of the stack with no layer, for an unknown cause. So the zero of these shifts is unsure by about that much, and those from the blank were mostly more negative than the measured ones.", "threshold_shift_of_all_cells_V": {"mean": -1.111, "standard_error": 0.082, "cells": 122, "mean_from_the_stack_with_no_layer": -0.859}, "r2SCAN": {"vacuum_step_hafnia_less_silica_eV": 0.584, "slab_gap_eV": 2.41, "highest_filled_state_shares": {"Si": 0.01, "O": 0.63, "Hf": 0.04, "Tl": 0.33}, "lowest_empty_state_shares": {"Si": 0.02, "O": 0.25, "Hf": 0.0, "Tl": 0.73}, "threshold_shift_V": -1.957, "largest_force_left_eV_per_angstrom": 0.108, "dopants": {"Tl": {"effective_coordination_number": 3.93, "oxygen_bond_angstrom": 2.687, "share_of_its_oxygens_on_Si": 0.66, "share_of_its_oxygens_on_Hf": 0.41}}, "Si_O_Si_bridges": 44, "oxygens_on_one_Si": 8, "O_O_bonds": 0}, "structure_from_the_learned_potentials": {"cell_angstrom": [10.5, 10.5, 29.0], "elements": "Si Si Si O Si O Si O O O O Si Si Si Si O O Si O Si Si O O Si O Si O O Si O O Si O Si O Si Si O Si Si Si O O O O O O O O Si O O O O Si O O O O O O O O O O O O O O O O O O Hf Hf O O O O O O O O O Hf O O O O O O O O Hf O O O Hf O Hf O O Hf O Hf Hf Hf O O O Hf O O Hf Hf O O Hf O O Hf Hf O O O Hf Hf O O Hf Hf O Hf O O O O Hf Hf O O Hf O O Tl Tl O Tl Tl Tl O O Tl Tl Tl O", "tags": "101111000111011101011101101001101000010001110000010101001001000001010111211112112111222122212111221211221122222222112222112121111211212112121221111111111111", "positions_angstrom": [[4.39, 8.448, 12.673], [4.583, 10.281, 6.111], [4.376, 6.107, 10.588], [8.799, 2.387, 11.936], [0.526, 9.462, 11.527], [8.43, 4.048, 10.038], [7.96, 3.932, 8.497], [3.571, 0.845, 5.353], [2.392, 4.998, 7.615], [2.752, 1.538, 13.971], [5.68, 6.603, 9.703], [7.759, 3.614, 11.502], [2.43, 1.911, 5.87], [3.122, 0.452, 11.239], [4.852, 2.948, 10.534], [2.881, 0.558, 9.646], [4.439, 0.126, 7.714], [2.369, 1.924, 15.569], [9.932, 1.533, 7.37], [4.373, 1.787, 14.275], [8.614, 0.864, 11.425], [4.354, 6.984, 11.928], [4.771, 2.489, 8.892], [6.636, 10.21, 13.383], [4.347, 4.484, 10.747], [3.667, 1.329, 8.516], [3.08, 6.473, 9.72], [2.744, 3.464, 5.442], [8.448, 7.494, 6.668], [9.026, 7.11, 10.52], [3.994, 9.653, 11.622], [3.612, 7.319, 6.398], [3.536, 8.482, 14.01], [7.721, 10.218, 5.93], [0.664, 5.128, 5.749], [2.115, 6.365, 8.447], [6.062, 6.389, 8.137], [9.67, 10.295, 11.946], [2.249, 4.91, 5.99], [8.604, 1.15, 8.223], [9.87, 1.815, 5.766], [5.98, 8.748, 12.96], [0.383, 8.921, 9.96], [6.377, 2.875, 11.003], [9.361, 3.34, 5.428], [0.924, 1.578, 5.301], [7.606, 2.42, 8.038], [9.434, 7.773, 7.946], [8.337, 8.736, 5.628], [10.078, 7.572, 9.434], [4.711, 6.505, 7.276], [7.174, 0.336, 11.939], [7.852, 10.403, 7.542], [2.21, 3.505, 15.777], [9.651, 4.77, 6.172], [9.295, 4.494, 7.744], [0.653, 6.348, 9.113], [6.132, 10.405, 5.584], [3.072, 6.178, 5.342], [4.026, 1.745, 15.932], [4.128, 8.732, 5.812], [7.008, 7.414, 7.362], [8.808, 6.131, 5.838], [6.715, 4.896, 8.126], [2.352, 7.602, 7.408], [5.951, 5.202, 16.288], [8.712, 0.802, 5.186], [1.608, 0.202, 11.719], [2.51, 1.845, 7.497], [8.826, 0.885, 9.788], [7.666, 4.727, 12.587], [3.93, 1.902, 11.439], [8.637, 1.659, 23.74], [0.402, 8.634, 18.126], [8.496, 0.049, 19.656], [7.716, 10.042, 14.507], [1.45, 10.154, 19.065], [8.606, 3.41, 21.786], [10.005, 1.58, 20.148], [4.429, 3.848, 17.852], [0.952, 8.645, 23.814], [4.271, 8.668, 20.103], [4.124, 6.878, 18.019], [4.73, 5.157, 20.127], [4.761, 5.147, 22.27], [8.64, 8.651, 23.75], [8.604, 10.398, 21.794], [9.733, 5.189, 20.177], [5.881, 3.4, 21.974], [3.391, 1.651, 23.752], [8.61, 6.909, 21.784], [9.654, 10.404, 17.96], [0.636, 6.903, 21.985], [3.044, 6.656, 19.733], [3.332, 5.937, 15.365], [9.418, 7.266, 17.817], [3.392, 8.642, 23.74], [7.35, 6.9, 23.366], [9.972, 3.073, 17.984], [10.017, 5.155, 22.271], [4.898, 3.307, 14.134], [4.256, 10.262, 17.994], [7.345, 3.405, 23.366], [3.358, 6.88, 21.792], [8.624, 6.779, 19.545], [3.3, 0.127, 19.632], [10.017, 8.65, 22.283], [3.351, 10.404, 21.795], [3.352, 3.391, 21.786], [3.39, 5.138, 23.746], [10.017, 1.652, 22.278], [0.95, 1.653, 23.808], [0.947, 5.153, 23.804], [7.348, 10.402, 23.374], [5.43, 8.669, 18.312], [7.538, 1.83, 19.417], [0.629, 3.402, 21.988], [2.102, 10.398, 23.384], [6.201, 8.648, 23.798], [0.63, 10.4, 22.0], [5.804, 5.399, 18.276], [4.191, 4.258, 15.809], [6.196, 5.151, 23.796], [5.371, 8.37, 16.312], [8.637, 5.159, 23.737], [8.817, 3.35, 19.589], [3.51, 3.43, 19.616], [7.012, 9.759, 18.672], [4.524, 1.678, 20.208], [2.1, 6.894, 23.377], [3.47, 7.786, 15.886], [1.392, 7.498, 19.342], [4.76, 1.652, 22.276], [1.701, 8.355, 16.608], [6.198, 1.658, 23.799], [6.677, 7.122, 19.007], [7.595, 4.759, 18.806], [4.768, 8.646, 22.274], [0.542, 1.4, 18.216], [5.876, 10.401, 21.99], [9.481, 8.643, 20.09], [2.101, 3.398, 23.375], [5.882, 6.897, 21.975], [2.312, 1.99, 18.949], [6.47, 1.3, 17.14], [7.119, 8.736, 10.22], [5.373, 0.667, 13.774], [10.369, 9.661, 14.73], [7.914, 4.084, 14.944], [0.633, 3.474, 9.915], [1.258, 1.067, 16.306], [0.722, 8.295, 12.571], [7.498, 7.65, 15.331], [10.306, 6.114, 12.412], [0.69, 5.164, 17.169], [2.176, 4.89, 19.475]]}, "structure_after_r2SCAN": {"cell_angstrom": [10.5, 10.5, 29.0], "elements": "Si Si Si O Si O Si O O O O Si Si Si Si O O Si O Si Si O O Si O Si O O Si O O Si O Si O Si Si O Si Si Si O O O O O O O O Si O O O O Si O O O O O O O O O O O O O O O O O O Hf Hf O O O O O O O O O Hf O O O O O O O O Hf O O O Hf O Hf O O Hf O Hf Hf Hf O O O Hf O O Hf Hf O O Hf O O Hf Hf O O O Hf Hf O O Hf Hf O Hf O O O O Hf Hf O O Hf O O Tl Tl O Tl Tl Tl O O Tl Tl Tl O", "tags": "101111000111011101011101101001101000010001110000010101001001000001010111211112112111222122212111221211221122222222112222112121111211212112121221111111111111", "positions_angstrom": [[4.505, 8.433, 12.671], [4.583, 10.281, 6.111], [4.388, 6.095, 10.588], [8.837, 2.394, 11.919], [0.597, 9.439, 11.523], [8.443, 4.055, 10.034], [7.96, 3.932, 8.497], [3.571, 0.845, 5.353], [2.392, 4.998, 7.615], [2.988, 1.509, 13.962], [5.68, 6.606, 9.695], [7.774, 3.611, 11.5], [2.43, 1.911, 5.87], [3.214, 0.421, 11.255], [4.885, 2.934, 10.53], [2.919, 0.551, 9.667], [4.439, 0.126, 7.714], [2.594, 1.929, 15.55], [9.932, 1.533, 7.37], [4.605, 1.712, 14.313], [8.687, 0.862, 11.416], [4.382, 6.969, 11.925], [4.771, 2.489, 8.892], [6.797, 10.105, 13.373], [4.384, 4.472, 10.746], [3.667, 1.329, 8.516], [3.083, 6.446, 9.723], [2.744, 3.464, 5.442], [8.448, 7.494, 6.668], [9.026, 7.155, 10.515], [4.121, 9.633, 11.602], [3.612, 7.319, 6.398], [3.696, 8.493, 14.029], [7.721, 10.218, 5.93], [0.664, 5.128, 5.749], [2.115, 6.365, 8.447], [6.062, 6.389, 8.137], [9.789, 10.342, 11.921], [2.249, 4.91, 5.99], [8.604, 1.15, 8.223], [9.87, 1.815, 5.766], [6.117, 8.668, 12.896], [0.428, 8.923, 9.944], [6.418, 2.854, 10.969], [9.361, 3.34, 5.428], [0.924, 1.578, 5.301], [7.606, 2.42, 8.038], [9.434, 7.773, 7.946], [8.337, 8.736, 5.628], [10.093, 7.591, 9.433], [4.711, 6.505, 7.276], [7.269, 0.288, 11.923], [7.852, 10.403, 7.542], [2.484, 3.516, 15.717], [9.651, 4.77, 6.172], [9.295, 4.494, 7.744], [0.652, 6.357, 9.113], [6.132, 10.405, 5.584], [3.072, 6.178, 5.342], [4.231, 1.699, 15.949], [4.128, 8.732, 5.812], [7.008, 7.414, 7.362], [8.808, 6.131, 5.838], [6.715, 4.896, 8.126], [2.352, 7.602, 7.408], [6.26, 5.134, 16.276], [8.712, 0.802, 5.186], [1.725, 0.121, 11.768], [2.51, 1.845, 7.497], [8.851, 0.88, 9.777], [7.689, 4.732, 12.571], [4.007, 1.877, 11.441], [8.913, 1.624, 23.736], [0.683, 8.602, 18.169], [8.774, 0.009, 19.655], [7.938, 9.921, 14.423], [1.734, 10.145, 19.058], [8.882, 3.375, 21.781], [10.286, 1.545, 20.134], [4.677, 3.834, 17.826], [1.228, 8.61, 23.809], [4.571, 8.637, 20.085], [4.395, 6.861, 17.987], [5.025, 5.121, 20.109], [5.037, 5.112, 22.266], [8.916, 8.616, 23.745], [8.88, 10.363, 21.789], [10.008, 5.153, 20.162], [6.157, 3.366, 21.969], [3.667, 1.617, 23.748], [8.885, 6.874, 21.78], [9.936, 10.365, 17.958], [0.912, 6.868, 21.98], [3.337, 6.638, 19.734], [3.673, 5.927, 15.335], [9.718, 7.208, 17.836], [3.668, 8.607, 23.736], [7.626, 6.865, 23.362], [10.234, 3.049, 17.977], [10.293, 5.12, 22.267], [5.195, 3.206, 14.152], [4.539, 10.231, 17.981], [7.621, 3.37, 23.362], [3.633, 6.846, 21.788], [8.895, 6.737, 19.552], [3.587, 0.097, 19.627], [10.293, 8.615, 22.278], [3.627, 10.369, 21.791], [3.628, 3.356, 21.782], [3.666, 5.103, 23.742], [10.293, 1.618, 22.274], [1.226, 1.618, 23.804], [1.223, 5.118, 23.8], [7.624, 10.367, 23.37], [5.716, 8.645, 18.295], [7.817, 1.788, 19.426], [0.905, 3.368, 21.983], [2.377, 10.364, 23.379], [6.477, 8.613, 23.793], [0.906, 10.365, 21.996], [6.083, 5.362, 18.276], [4.476, 4.226, 15.796], [6.472, 5.116, 23.791], [5.642, 8.347, 16.275], [8.913, 5.124, 23.732], [9.093, 3.322, 19.593], [3.78, 3.399, 19.611], [7.296, 9.736, 18.638], [4.799, 1.651, 20.194], [2.376, 6.86, 23.372], [3.728, 7.759, 15.908], [1.699, 7.51, 19.395], [5.036, 1.617, 22.271], [1.952, 8.328, 16.625], [6.474, 1.623, 23.795], [6.966, 7.09, 18.955], [7.845, 4.701, 18.819], [5.044, 8.611, 22.269], [0.814, 1.379, 18.226], [6.152, 10.367, 21.985], [9.756, 8.605, 20.083], [2.377, 3.364, 23.37], [6.158, 6.862, 21.971], [2.599, 1.97, 18.909], [6.695, 1.316, 17.228], [7.118, 8.737, 10.231], [5.545, 0.545, 13.81], [10.636, 9.668, 14.787], [8.073, 3.977, 14.941], [0.596, 3.613, 10.208], [1.466, 1.093, 16.278], [0.748, 8.238, 12.532], [7.76, 7.577, 15.371], [10.258, 6.113, 12.432], [0.97, 5.138, 17.209], [2.465, 4.876, 19.483]]}, "run_times": ["melt and quench of 2 cells with the learned potential PET-MAD, 64 runs (156 atoms): 1,839 to 5,260 s each on 4 vCPUs (AMD EPYC, Intel Xeon).", "r²SCAN relaxation, 122 runs (156 atoms): 89 to 1,435 s each on 16 vCPUs (AMD EPYC, Intel Xeon).", "HSE06 single point, 4 runs (156 atoms): 441 to 870 s each on 16 vCPUs (AMD EPYC, Intel Xeon)."]}